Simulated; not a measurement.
{"formula": "Tm2Pd2Pb", "space_group": "P4/mbm", "property": "Bader charges", "method": {"name": "r²SCAN, with Bader's analysis of the density", "program": "our DFT code", "known_error": "In our tests on ten compounds of lanthanides with 4f in the core, our DFT code's charge on the lanthanide was 0.03 to 0.08 e higher than VASP's, and no other element's differed by more."}, "notes": ["A Bader charge is not an oxidation state: in a salt it's usually smaller, and in an alloy it also counts how the atoms share the space.", "Our own script averages the atoms' charges, and gives any maximum of the density on a bond between two like atoms of a non-metal or metalloid to those atoms.", "Electrons between the atoms, as in an electride, count as an atom's unless the density has a maximum there.", "The values leave out spin–orbit coupling.", "The remaining notes are on the crystal's structure and ground state.", "Tm is calculated as trivalent, with its 4f electrons held in the core, so their moment and levels are left out. Its PAW file is pslibrary's, regenerated with an added f projector that was set by agreement with VASP.", "The ground state's values with spin–orbit coupling are our DFT code's without it, plus the changes that VASP finds in r²SCAN, since our DFT code can't add it with our PAW files that hold 4f electrons in the core."], "caution": "The crystal's structure or ground state is in some doubt; see the notes after the results.", "structure": {"cell": {"a": 7.768, "c": 3.555}, "sites": [["Tm", "4g", 0.1706, 0.6706, 0], ["Pd", "4h", 0.374, 0.874, 0.5], ["Pb", "2b", 0, 0, 0.5]], "relaxed_in": "r²SCAN", "starting_structure": "a measured one from the Crystallography Open Database"}, "values": {"mean_charges_e": {"Tm": 1.61, "Pd": -1.3, "Pb": -0.63}, "mean_basin_volumes_Å3": {"Tm": 15.5, "Pd": 23.4, "Pb": 29.3}}, "ground_state": {"method": "r²SCAN", "program": "our DFT code", "energy_above_hull_meV_per_atom": 0, "magnetic_order_without_4f_moments": "none"}, "notes_on_the_results": {"notes": ["The remaining notes are on the crystal's structure and ground state.", "Learned potentials relaxed some other structures of this formula and put them higher, and DFT didn't calculate them, so one may still be lower."]}, "run_times": {"this_property": ["Our DFT code, r²SCAN single point with Bader charges (10 atoms, 400 k-points): 32 s on 4 vCPUs (AMD EPYC)."]}}